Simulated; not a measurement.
{"material": "amorphous LaScO₃ on GaN", "family": "amorphous insulators on GaN and silicon carbide", "design": {"channel": "GaN", "host": "La", "guest": "Sc", "share": 0.5, "nitrogen": 0}, "what": "one periodic stack of amorphous LaScO₃ and GaN(0001), with two interfaces", "formula": "Ga120La21Sc21H18N120O72", "method": "Quenched from the melt with the learned potential PET-MAD, and partly relaxed in r²SCAN with the channel's inner planes held. The barriers use this stack's line-up, HSE06 edges for the channel, and dielectric-dependent PBE0 edges for the vibrating glass. The channel is two mirrored halves, whose backs are capped with hydrogen and face each other across a gap.", "check_against_measurements": {"summary": "Barriers for holes were compared with 18 photoemission values from three groups, mostly of simple oxides on GaN. A change of insulator within one group's values was 0.63 eV off, against 1.03 eV for predicting no change, but among the metal oxides alone it was hardly better than predicting no change. Barriers for electrons failed the same check (1.6 eV off, no better than no change), and oxynitrides, the interface's own dipole and the other properties are unchecked.", "properties": {"barrier for holes": {"bar": "missed, with an error in a change of 0.63 eV, where 0.5 was allowed and predicting no change gives 1.03", "least_change_taken_as_resolved": "0.65 eV"}}, "failed": {"barrier for electrons": "an error in a change of 1.63 eV, against a bar of 0.50 and 1.60 for predicting no change"}}, "known_limit": "Against 12 measured cases on GaN and SiC, ten of this method's conduction edges were within about 0.8 eV, as often high as low. MgO's was about 3 eV too low, and that of an oxide of Al and Ti 1.5 eV too high. So a change in the barrier for electrons between insulators was no better than predicting none.", "caveats": ["By our own rule, a cell is partly crystallised if its cations' strongest Bragg peak is over half a perfect crystal's. Glassy ones have 0.15 to 0.4 of it, and some lie between.", "The hybrid's gaps of these glasses can miss those of real films by about 2 eV either way. Silica's is 9.9 eV against a measured 8.9 (Afanas'ev and Stesmans, 2000), and MgO's barriers on GaN are 2.3 eV for holes and 0.1 for electrons, against a measured 1.2 and 2.8 (Supardan and colleagues, 2019)."], "against_photoemission": "This very pair wasn't compared. In the check's La₂O₃ on GaN, the barrier for holes is 0.97 eV below one group's measured value. This design may miss by another amount.", "quench_ps": 13.8, "partly_crystallised": false, "strongest_bragg_peak_of_the_cations": 0.272, "barriers_ev": {"electrons": 1.84, "holes": 0.461}, "r2scan_gap_at_one_k_point_ev": 2.235, "largest_force_left_ev_angstrom": 0.055, "structure_from_learned_potential": {"lattice_angstrom": [[9.567, 5.524, 0.0], [-9.567, 5.524, 0.0], [0.0, 0.0, 46.986]], "sites_fractional": [["Ga", 0.0019, 0.5027, 0.5954], ["Ga", 0.1602, 0.8322, 0.6008], ["Ga", 0.9962, 0.9985, 0.5955], ["Ga", 0.1628, 0.3288, 0.5982], ["Ga", 0.3326, 0.6696, 0.5969], ["Ga", 0.3312, 0.1679, 0.6001], ["Ga", 0.4991, 0.5027, 0.587], ["Ga", 0.6642, 0.8374, 0.597], ["Ga", 0.495, 0.9957, 0.5992], ["Ga", 0.6674, 0.3388, 0.5971], ["Ga", 0.8314, 0.6671, 0.5927], ["Ga", 0.8284, 0.1693, 0.599], ["N", 0.1671, 0.6703, 0.5834], ["N", 0.3291, 1.0, 0.586], ["N", 0.1664, 0.1661, 0.5838], ["N", 0.3286, 0.4988, 0.5837], ["N", 0.4983, 0.8336, 0.583], ["N", 0.4981, 0.3335, 0.5834], ["N", 0.6645, 0.6714, 0.5813], ["N", 0.8299, 0.0041, 0.5837], ["N", 0.6605, 0.1675, 0.5846], ["N", 0.8336, 0.4994, 0.5822], ["N", 1.0, 0.8334, 0.5824], ["N", 0.9988, 0.3331, 0.5838], ["Ga", 0.1667, 0.6682, 0.5421], ["Ga", 0.3324, 0.9994, 0.5435], ["Ga", 0.1673, 0.1668, 0.5423], ["Ga", 0.3295, 0.4998, 0.541], ["Ga", 0.4999, 0.8339, 0.5419], ["Ga", 0.4995, 0.33, 0.541], ["Ga", 0.6685, 0.6698, 0.5398], ["Ga", 0.8331, 0.0013, 0.5421], ["Ga", 0.6659, 0.1658, 0.5427], ["Ga", 0.8335, 0.4989, 0.541], ["Ga", 0.0022, 0.8344, 0.5414], ["Ga", 0.9994, 0.3325, 0.5422], ["N", 0.0, 0.5, 0.5283], ["N", 0.1667, 0.8333, 0.5283], ["N", 0.0, 0.0, 0.5283], ["N", 0.1667, 0.3333, 0.5283], ["N", 0.3333, 0.6667, 0.5283], ["N", 0.3333, 0.1667, 0.5283], ["N", 0.5, 0.5, 0.5283], ["N", 0.6667, 0.8333, 0.5283], ["N", 0.5, 0.0, 0.5283], ["N", 0.6667, 0.3333, 0.5283], ["N", 0.8333, 0.6667, 0.5283], ["N", 0.8333, 0.1667, 0.5283], ["Ga", 0.0, 0.5, 0.4866], ["Ga", 0.1667, 0.8333, 0.4866], ["Ga", 0.0, 0.0, 0.4866], ["Ga", 0.1667, 0.3333, 0.4866], ["Ga", 0.3333, 0.6667, 0.4866], ["Ga", 0.3333, 0.1667, 0.4866], ["Ga", 0.5, 0.5, 0.4866], ["Ga", 0.6667, 0.8333, 0.4866], ["Ga", 0.5, 0.0, 0.4866], ["Ga", 0.6667, 0.3333, 0.4866], ["Ga", 0.8333, 0.6667, 0.4866], ["Ga", 0.8333, 0.1667, 0.4866], ["N", 0.1667, 0.6667, 0.473], ["N", 0.3333, 1.0, 0.473], ["N", 0.1667, 0.1667, 0.473], ["N", 0.3333, 0.5, 0.473], ["N", 0.5, 0.8333, 0.473], ["N", 0.5, 0.3333, 0.473], ["N", 0.6667, 0.6667, 0.473], ["N", 0.8333, 1.0, 0.473], ["N", 0.6667, 0.1667, 0.473], ["N", 0.8333, 0.5, 0.473], ["N", 0.0, 0.8333, 0.473], ["N", 1.0, 0.3333, 0.473], ["Ga", 0.1667, 0.6667, 0.4313], ["Ga", 0.3333, 1.0, 0.4313], ["Ga", 0.1667, 0.1667, 0.4313], ["Ga", 0.3333, 0.5, 0.4313], ["Ga", 0.5, 0.8333, 0.4313], ["Ga", 0.5, 0.3333, 0.4313], ["Ga", 0.6667, 0.6667, 0.4313], ["Ga", 0.8333, 1.0, 0.4313], ["Ga", 0.6667, 0.1667, 0.4313], ["Ga", 0.8333, 0.5, 0.4313], ["Ga", 0.0, 0.8333, 0.4313], ["Ga", 1.0, 0.3333, 0.4313], ["N", 0.0, 0.5, 0.4177], ["N", 0.1667, 0.8333, 0.4177], ["N", 0.0, 0.0, 0.4177], ["N", 0.1667, 0.3333, 0.4177], ["N", 0.3333, 0.6667, 0.4177], ["N", 0.3333, 0.1667, 0.4177], ["N", 0.5, 0.5, 0.4177], ["N", 0.6667, 0.8333, 0.4177], ["N", 0.5, 0.0, 0.4177], ["N", 0.6667, 0.3333, 0.4177], ["N", 0.8333, 0.6667, 0.4177], ["N", 0.8333, 0.1667, 0.4177], ["Ga", 0.0, 0.5, 0.376], ["Ga", 0.1667, 0.8333, 0.376], ["Ga", 0.0, 0.0, 0.376], ["Ga", 0.1667, 0.3333, 0.376], ["Ga", 0.3333, 0.6667, 0.376], ["Ga", 0.3333, 0.1667, 0.376], ["Ga", 0.5, 0.5, 0.376], ["Ga", 0.6667, 0.8333, 0.376], ["Ga", 0.5, 0.0, 0.376], ["Ga", 0.6667, 0.3333, 0.376], ["Ga", 0.8333, 0.6667, 0.376], ["Ga", 0.8333, 0.1667, 0.376], ["N", 0.1667, 0.6667, 0.3624], ["N", 0.3333, 1.0, 0.3624], ["N", 0.1667, 0.1667, 0.3624], ["N", 0.3333, 0.5, 0.3624], ["N", 0.5, 0.8333, 0.3624], ["N", 0.5, 0.3333, 0.3624], ["N", 0.6667, 0.6667, 0.3624], ["N", 0.8333, 1.0, 0.3624], ["N", 0.6667, 0.1667, 0.3624], ["N", 0.8333, 0.5, 0.3624], ["N", 0.0, 0.8333, 0.3624], ["N", 1.0, 0.3333, 0.3624], ["H", 0.3333, 1.0, 0.3407], ["H", 0.1667, 0.1667, 0.3407], ["H", 0.3333, 0.5, 0.3407], ["H", 0.5, 0.8333, 0.3407], ["H", 0.6667, 0.6667, 0.3407], ["H", 0.6667, 0.1667, 0.3407], ["H", 0.8333, 0.5, 0.3407], ["H", 0.0, 0.8333, 0.3407], ["H", 1.0, 0.3333, 0.3407], ["Ga", 0.0044, 0.5023, 0.008], ["Ga", 0.1696, 0.8329, 0.9988], ["Ga", 0.0034, 0.0003, 0.9986], ["Ga", 0.1721, 0.3365, 0.9994], ["Ga", 0.3371, 0.6663, 0.9981], ["Ga", 0.3323, 0.1647, 0.0031], ["Ga", 0.5035, 0.5038, 0.0013], ["Ga", 0.6669, 0.8355, 0.999], ["Ga", 0.4998, 0.9966, 0.9987], ["Ga", 0.667, 0.3333, 0.008], ["Ga", 0.8368, 0.6734, 0.999], ["Ga", 0.8382, 0.1754, 0.9989], ["N", 0.1718, 0.6674, 0.0139], ["N", 0.3354, 0.9974, 0.0139], ["N", 0.1651, 0.168, 0.0141], ["N", 0.3353, 0.5015, 0.014], ["N", 0.4996, 0.8327, 0.0136], ["N", 0.5019, 0.3349, 0.015], ["N", 0.6712, 0.6716, 0.0139], ["N", 0.8366, 0.0053, 0.012], ["N", 0.6672, 0.1658, 0.0134], ["N", 0.8353, 0.5025, 0.0135], ["N", 0.0036, 0.8353, 0.0134], ["N", 0.0051, 0.3359, 0.0145], ["Ga", 0.1704, 0.6695, 0.056], ["Ga", 0.3338, 0.9989, 0.0552], ["Ga", 0.1652, 0.1664, 0.0554], ["Ga", 0.333, 0.5005, 0.0552], ["Ga", 0.5001, 0.8328, 0.0548], ["Ga", 0.4983, 0.3337, 0.0568], ["Ga", 0.6674, 0.6682, 0.0552], ["Ga", 0.8341, 1.0, 0.0543], ["Ga", 0.6663, 0.1636, 0.0559], ["Ga", 0.8337, 0.5024, 0.057], ["Ga", 0.0011, 0.8346, 0.0548], ["Ga", 0.0009, 0.3314, 0.0562], ["N", 0.0, 0.5, 0.0689], ["N", 0.1667, 0.8333, 0.0689], ["N", 0.0, 0.0, 0.0689], ["N", 0.1667, 0.3333, 0.0689], ["N", 0.3333, 0.6667, 0.0689], ["N", 0.3333, 0.1667, 0.0689], ["N", 0.5, 0.5, 0.0689], ["N", 0.6667, 0.8333, 0.0689], ["N", 0.5, 0.0, 0.0689], ["N", 0.6667, 0.3333, 0.0689], ["N", 0.8333, 0.6667, 0.0689], ["N", 0.8333, 0.1667, 0.0689], ["Ga", 0.0, 0.5, 0.1106], ["Ga", 0.1667, 0.8333, 0.1106], ["Ga", 0.0, 0.0, 0.1106], ["Ga", 0.1667, 0.3333, 0.1106], ["Ga", 0.3333, 0.6667, 0.1106], ["Ga", 0.3333, 0.1667, 0.1106], ["Ga", 0.5, 0.5, 0.1106], ["Ga", 0.6667, 0.8333, 0.1106], ["Ga", 0.5, 0.0, 0.1106], ["Ga", 0.6667, 0.3333, 0.1106], ["Ga", 0.8333, 0.6667, 0.1106], ["Ga", 0.8333, 0.1667, 0.1106], ["N", 0.1667, 0.6667, 0.1242], ["N", 0.3333, 1.0, 0.1242], ["N", 0.1667, 0.1667, 0.1242], ["N", 0.3333, 0.5, 0.1242], ["N", 0.5, 0.8333, 0.1242], ["N", 0.5, 0.3333, 0.1242], ["N", 0.6667, 0.6667, 0.1242], ["N", 0.8333, 1.0, 0.1242], ["N", 0.6667, 0.1667, 0.1242], ["N", 0.8333, 0.5, 0.1242], ["N", 0.0, 0.8333, 0.1242], ["N", 1.0, 0.3333, 0.1242], ["Ga", 0.1667, 0.6667, 0.1658], ["Ga", 0.3333, 1.0, 0.1658], ["Ga", 0.1667, 0.1667, 0.1658], ["Ga", 0.3333, 0.5, 0.1658], ["Ga", 0.5, 0.8333, 0.1658], ["Ga", 0.5, 0.3333, 0.1658], ["Ga", 0.6667, 0.6667, 0.1658], ["Ga", 0.8333, 1.0, 0.1658], ["Ga", 0.6667, 0.1667, 0.1658], ["Ga", 0.8333, 0.5, 0.1658], ["Ga", 0.0, 0.8333, 0.1658], ["Ga", 1.0, 0.3333, 0.1658], ["N", 0.0, 0.5, 0.1794], ["N", 0.1667, 0.8333, 0.1794], ["N", 0.0, 0.0, 0.1794], ["N", 0.1667, 0.3333, 0.1794], ["N", 0.3333, 0.6667, 0.1794], ["N", 0.3333, 0.1667, 0.1794], ["N", 0.5, 0.5, 0.1794], ["N", 0.6667, 0.8333, 0.1794], ["N", 0.5, 0.0, 0.1794], ["N", 0.6667, 0.3333, 0.1794], ["N", 0.8333, 0.6667, 0.1794], ["N", 0.8333, 0.1667, 0.1794], ["Ga", 0.0, 0.5, 0.2211], ["Ga", 0.1667, 0.8333, 0.2211], ["Ga", 0.0, 0.0, 0.2211], ["Ga", 0.1667, 0.3333, 0.2211], ["Ga", 0.3333, 0.6667, 0.2211], ["Ga", 0.3333, 0.1667, 0.2211], ["Ga", 0.5, 0.5, 0.2211], ["Ga", 0.6667, 0.8333, 0.2211], ["Ga", 0.5, 0.0, 0.2211], ["Ga", 0.6667, 0.3333, 0.2211], ["Ga", 0.8333, 0.6667, 0.2211], ["Ga", 0.8333, 0.1667, 0.2211], ["N", 0.1667, 0.6667, 0.2347], ["N", 0.3333, 1.0, 0.2347], ["N", 0.1667, 0.1667, 0.2347], ["N", 0.3333, 0.5, 0.2347], ["N", 0.5, 0.8333, 0.2347], ["N", 0.5, 0.3333, 0.2347], ["N", 0.6667, 0.6667, 0.2347], ["N", 0.8333, 1.0, 0.2347], ["N", 0.6667, 0.1667, 0.2347], ["N", 0.8333, 0.5, 0.2347], ["N", 0.0, 0.8333, 0.2347], ["N", 1.0, 0.3333, 0.2347], ["H", 0.3333, 1.0, 0.2564], ["H", 0.1667, 0.1667, 0.2564], ["H", 0.3333, 0.5, 0.2564], ["H", 0.5, 0.8333, 0.2564], ["H", 0.6667, 0.6667, 0.2564], ["H", 0.6667, 0.1667, 0.2564], ["H", 0.8333, 0.5, 0.2564], ["H", 0.0, 0.8333, 0.2564], ["H", 1.0, 0.3333, 0.2564], ["O", 0.8318, 0.3979, 0.6868], ["O", 0.432, 0.6277, 0.7962], ["La", 0.5066, 0.8893, 0.8053], ["O", 0.8609, 0.2259, 0.9613], ["O", 0.8312, 0.9233, 0.738], ["La", 0.4212, 0.9056, 0.7305], ["O", 0.5109, 0.5016, 0.9631], ["La", 0.0234, 0.1352, 0.7566], ["O", 0.3815, 0.1962, 0.7861], ["O", 0.7492, 0.3427, 0.8002], ["O", 0.7981, 0.405, 0.7451], ["O", 0.131, 0.0137, 0.7261], ["O", 0.4238, 0.435, 0.8384], ["O", 0.825, 0.2001, 0.6376], ["La", 0.4799, 0.427, 0.6618], ["O", 0.2296, 0.0446, 0.9108], ["O", 0.5045, 0.9774, 0.6378], ["O", 0.6709, 0.3713, 0.6363], ["O", 0.6632, 0.8235, 0.6363], ["O", 0.8414, 0.6708, 0.7459], ["La", 0.2549, 0.4092, 0.8027], ["O", 0.6908, 0.8442, 0.8003], ["Sc", 0.3606, 0.4975, 0.9361], ["O", 0.4138, 0.893, 0.9013], ["O", 0.5307, 0.6483, 0.9165], ["Sc", 0.8511, 0.5322, 0.6543], ["La", 0.017, 0.3854, 0.9227], ["O", 0.4954, 0.6308, 0.6807], ["La", 0.876, 0.0039, 0.8274], ["La", 0.039, 0.8129, 0.9274], ["O", 0.3286, 0.1633, 0.965], ["Sc", 0.7367, 0.3595, 0.8923], ["O", 0.6611, 0.3915, 0.9277], ["O", 0.5051, 0.7329, 0.8546], ["O", 0.0067, 0.5118, 0.6356], ["La", 0.1343, 0.1222, 0.6686], ["O", 0.2863, 0.8312, 0.7783], ["Sc", 0.9416, 0.8399, 0.7195], ["O", 0.231, 0.499, 0.9006], ["O", 0.9484, 0.5089, 0.8928], ["O", 0.6563, 0.5461, 0.7994], ["La", 0.3899, 0.2643, 0.7358], ["Sc", 0.605, 0.0361, 0.8761], ["O", 0.5607, 0.4931, 0.735], ["O", 0.0138, 0.0027, 0.9587], ["Sc", 0.6729, 0.5772, 0.9354], ["Sc", 0.5034, 0.8073, 0.6625], ["O", 0.9868, 0.2107, 0.6888], ["La", 0.4703, 0.156, 0.9321], ["La", 0.3102, 0.5379, 0.7143], ["O", 0.3077, 0.3292, 0.6939], ["O", 0.1799, 0.3447, 0.9601], ["La", 0.6268, 0.1766, 0.6648], ["Sc", 0.8136, 0.0409, 0.7047], ["La", 0.2215, 0.985, 0.8028], ["Sc", 0.1877, 0.1754, 0.9393], ["O", 0.3469, 0.6605, 0.9588], ["Sc", 0.8102, 0.5362, 0.7799], ["Sc", 0.6538, 0.7517, 0.8844], ["Sc", 0.1382, 0.6351, 0.7848], ["La", 0.9053, 0.3292, 0.834], ["La", 0.2805, 0.6859, 0.8688], ["O", 0.9832, 0.6571, 0.8026], ["Sc", 0.1895, 0.6797, 0.6588], ["O", 0.9053, 0.2023, 0.7925], ["O", 0.153, 0.3177, 0.6373], ["Sc", 0.3068, 0.9948, 0.8744], ["O", 0.3362, 0.6733, 0.6358], ["O", 0.9023, 0.934, 0.6867], ["O", 0.3445, 0.203, 0.6387], ["O", 0.4608, 0.7427, 0.7413], ["O", 0.3891, 0.9245, 0.8424], ["O", 0.1319, 0.8004, 0.8747], ["La", 0.2393, 0.2802, 0.8741], ["O", 0.038, 0.0172, 0.7954], ["O", 0.2761, 0.1136, 0.8462], ["O", 0.1594, 0.7973, 0.9613], ["O", 0.8592, 0.1983, 0.7346], ["O", 0.7994, 0.6501, 0.6308], ["O", 0.556, 0.3142, 0.6956], ["O", 0.1383, 0.8067, 0.6395], ["O", 0.0509, 0.1897, 0.9102], ["O", 0.112, 0.5019, 0.6874], ["O", 0.8389, 0.6703, 0.9605], ["O", 0.802, 0.7032, 0.9023], ["Sc", 0.7582, 0.2211, 0.7687], ["O", 0.6198, 0.9834, 0.6932], ["La", 0.9081, 0.6645, 0.8562], ["Sc", 0.5781, 0.6457, 0.8244], ["O", 0.1039, 0.519, 0.75], ["O", 0.5098, 0.9957, 0.9595], ["O", 0.7701, 0.7667, 0.8482], ["O", 0.6719, 0.9241, 0.9003], ["O", 0.9806, 0.973, 0.6338], ["Sc", 0.0064, 0.3402, 0.6571], ["La", 0.8373, 0.0407, 0.9344], ["La", 0.536, 0.3063, 0.8256], ["O", 0.2443, 0.3422, 0.7544], ["O", 0.5748, 0.0513, 0.767], ["O", 0.5266, 0.1725, 0.8805], ["O", 0.3339, 0.7739, 0.6894], ["O", 0.0674, 0.2562, 0.8418], ["O", 0.834, 0.6559, 0.6867], ["La", 0.6391, 0.7087, 0.7579], ["O", 0.1499, 0.5393, 0.821], ["Sc", 0.9572, 0.3994, 0.7194], ["O", 0.3533, 0.3288, 0.9171], ["Sc", 0.4921, 0.8274, 0.9363], ["Sc", 0.8219, 0.8108, 0.6534], ["Sc", 0.7273, 0.4916, 0.7157], ["O", 0.6627, 0.8533, 0.9604], ["O", 0.741, 0.4316, 0.8533], ["O", 0.7841, 0.2091, 0.8972], ["O", 0.7087, 0.0765, 0.839]]}, "structure_after_r2scan": {"lattice_angstrom": [[9.567, 5.524, 0.0], [-9.567, 5.524, 0.0], [0.0, 0.0, 46.986]], "sites_fractional": [["Ga", 0.0012, 0.5013, 0.5958], ["Ga", 0.1599, 0.8306, 0.6007], ["Ga", 0.9949, 0.9962, 0.5958], ["Ga", 0.1606, 0.3265, 0.5984], ["Ga", 0.3313, 0.6681, 0.597], ["Ga", 0.3294, 0.1661, 0.6001], ["Ga", 0.4989, 0.5018, 0.5878], ["Ga", 0.6635, 0.8356, 0.5971], ["Ga", 0.4941, 0.9936, 0.5991], ["Ga", 0.6658, 0.3361, 0.5972], ["Ga", 0.8319, 0.6655, 0.5928], ["Ga", 0.8278, 0.1682, 0.5988], ["N", 0.1661, 0.6686, 0.5833], ["N", 0.3286, 0.9988, 0.5857], ["N", 0.1646, 0.1643, 0.5837], ["N", 0.3278, 0.4969, 0.5839], ["N", 0.4975, 0.8316, 0.5829], ["N", 0.4972, 0.3324, 0.5833], ["N", 0.6646, 0.67, 0.5814], ["N", 0.8292, 0.0027, 0.5837], ["N", 0.6596, 0.1656, 0.5843], ["N", 0.8326, 0.4972, 0.5822], ["N", 0.9996, 0.832, 0.5823], ["N", 0.998, 0.3322, 0.5836], ["Ga", 0.1664, 0.668, 0.5423], ["Ga", 0.3323, 0.9992, 0.5436], ["Ga", 0.1669, 0.1665, 0.5425], ["Ga", 0.3294, 0.4996, 0.5414], ["Ga", 0.4999, 0.8339, 0.542], ["Ga", 0.4994, 0.33, 0.5413], ["Ga", 0.6683, 0.6696, 0.5402], ["Ga", 0.833, 0.0012, 0.5423], ["Ga", 0.6656, 0.1656, 0.5428], ["Ga", 0.8335, 0.4987, 0.5413], ["Ga", 0.0021, 0.8342, 0.5416], ["Ga", 0.9992, 0.3326, 0.5424], ["N", 0.0, 0.5, 0.5283], ["N", 0.1667, 0.8333, 0.5283], ["N", 0.0, 0.0, 0.5283], ["N", 0.1667, 0.3333, 0.5283], ["N", 0.3333, 0.6667, 0.5283], ["N", 0.3333, 0.1667, 0.5283], ["N", 0.5, 0.5, 0.5283], ["N", 0.6667, 0.8333, 0.5283], ["N", 0.5, 0.0, 0.5283], ["N", 0.6667, 0.3333, 0.5283], ["N", 0.8333, 0.6667, 0.5283], ["N", 0.8333, 0.1667, 0.5283], ["Ga", 0.0, 0.5, 0.4866], ["Ga", 0.1667, 0.8333, 0.4866], ["Ga", 0.0, 0.0, 0.4866], ["Ga", 0.1667, 0.3333, 0.4866], ["Ga", 0.3333, 0.6667, 0.4866], ["Ga", 0.3333, 0.1667, 0.4866], ["Ga", 0.5, 0.5, 0.4866], ["Ga", 0.6667, 0.8333, 0.4866], ["Ga", 0.5, 0.0, 0.4866], ["Ga", 0.6667, 0.3333, 0.4866], ["Ga", 0.8333, 0.6667, 0.4866], ["Ga", 0.8333, 0.1667, 0.4866], ["N", 0.1667, 0.6667, 0.473], ["N", 0.3333, 1.0, 0.473], ["N", 0.1667, 0.1667, 0.473], ["N", 0.3333, 0.5, 0.473], ["N", 0.5, 0.8333, 0.473], ["N", 0.5, 0.3333, 0.473], ["N", 0.6667, 0.6667, 0.473], ["N", 0.8333, 1.0, 0.473], ["N", 0.6667, 0.1667, 0.473], ["N", 0.8333, 0.5, 0.473], ["N", 0.0, 0.8333, 0.473], ["N", 1.0, 0.3333, 0.473], ["Ga", 0.1667, 0.6667, 0.4313], ["Ga", 0.3333, 1.0, 0.4313], ["Ga", 0.1667, 0.1667, 0.4313], ["Ga", 0.3333, 0.5, 0.4313], ["Ga", 0.5, 0.8333, 0.4313], ["Ga", 0.5, 0.3333, 0.4313], ["Ga", 0.6667, 0.6667, 0.4313], ["Ga", 0.8333, 1.0, 0.4313], ["Ga", 0.6667, 0.1667, 0.4313], ["Ga", 0.8333, 0.5, 0.4313], ["Ga", 0.0, 0.8333, 0.4313], ["Ga", 1.0, 0.3333, 0.4313], ["N", 0.0, 0.5, 0.4177], ["N", 0.1667, 0.8333, 0.4177], ["N", 0.0, 0.0, 0.4177], ["N", 0.1667, 0.3333, 0.4177], ["N", 0.3333, 0.6667, 0.4177], ["N", 0.3333, 0.1667, 0.4177], ["N", 0.5, 0.5, 0.4177], ["N", 0.6667, 0.8333, 0.4177], ["N", 0.5, 0.0, 0.4177], ["N", 0.6667, 0.3333, 0.4177], ["N", 0.8333, 0.6667, 0.4177], ["N", 0.8333, 0.1667, 0.4177], ["Ga", 0.0, 0.5, 0.376], ["Ga", 0.1667, 0.8333, 0.376], ["Ga", 0.0, 0.0, 0.376], ["Ga", 0.1667, 0.3333, 0.376], ["Ga", 0.3333, 0.6667, 0.376], ["Ga", 0.3333, 0.1667, 0.376], ["Ga", 0.5, 0.5, 0.376], ["Ga", 0.6667, 0.8333, 0.376], ["Ga", 0.5, 0.0, 0.376], ["Ga", 0.6667, 0.3333, 0.376], ["Ga", 0.8333, 0.6667, 0.376], ["Ga", 0.8333, 0.1667, 0.376], ["N", 0.1667, 0.6667, 0.3624], ["N", 0.3333, 1.0, 0.3624], ["N", 0.1667, 0.1667, 0.3624], ["N", 0.3333, 0.5, 0.3624], ["N", 0.5, 0.8333, 0.3624], ["N", 0.5, 0.3333, 0.3624], ["N", 0.6667, 0.6667, 0.3624], ["N", 0.8333, 1.0, 0.3624], ["N", 0.6667, 0.1667, 0.3624], ["N", 0.8333, 0.5, 0.3624], ["N", 0.0, 0.8333, 0.3624], ["N", 1.0, 0.3333, 0.3624], ["H", 0.3333, 1.0, 0.3407], ["H", 0.1667, 0.1667, 0.3407], ["H", 0.3333, 0.5, 0.3407], ["H", 0.5, 0.8333, 0.3407], ["H", 0.6667, 0.6667, 0.3407], ["H", 0.6667, 0.1667, 0.3407], ["H", 0.8333, 0.5, 0.3407], ["H", 0.0, 0.8333, 0.3407], ["H", 1.0, 0.3333, 0.3407], ["Ga", 0.0048, 0.5016, 0.0071], ["Ga", 0.1702, 0.8323, 0.9982], ["Ga", 0.0035, 0.9992, 0.9986], ["Ga", 0.1727, 0.3357, 0.9993], ["Ga", 0.3381, 0.6655, 0.998], ["Ga", 0.333, 0.1632, 0.0025], ["Ga", 0.5043, 0.5026, 0.001], ["Ga", 0.6667, 0.8339, 0.9989], ["Ga", 0.5005, 0.9953, 0.9983], ["Ga", 0.6673, 0.3326, 0.007], ["Ga", 0.8368, 0.6719, 0.9987], ["Ga", 0.8396, 0.1752, 0.9988], ["N", 0.1723, 0.6667, 0.0138], ["N", 0.3363, 0.9963, 0.0139], ["N", 0.1663, 0.167, 0.0141], ["N", 0.3365, 0.5009, 0.014], ["N", 0.5003, 0.8319, 0.0137], ["N", 0.5019, 0.3332, 0.015], ["N", 0.6718, 0.6705, 0.0139], ["N", 0.8369, 0.0046, 0.0122], ["N", 0.6681, 0.1655, 0.0133], ["N", 0.8358, 0.5015, 0.0137], ["N", 0.0039, 0.8341, 0.0133], ["N", 0.0062, 0.3359, 0.0145], ["Ga", 0.1704, 0.6694, 0.0555], ["Ga", 0.3338, 0.9986, 0.0549], ["Ga", 0.1654, 0.1663, 0.0551], ["Ga", 0.3333, 0.5005, 0.0549], ["Ga", 0.5, 0.8328, 0.0546], ["Ga", 0.4984, 0.3335, 0.0564], ["Ga", 0.6675, 0.6681, 0.0549], ["Ga", 0.834, 0.9999, 0.0541], ["Ga", 0.6662, 0.1638, 0.0555], ["Ga", 0.8338, 0.5022, 0.0565], ["Ga", 0.0011, 0.8343, 0.0545], ["Ga", 0.0012, 0.3318, 0.056], ["N", 0.0, 0.5, 0.0689], ["N", 0.1667, 0.8333, 0.0689], ["N", 0.0, 0.0, 0.0689], ["N", 0.1667, 0.3333, 0.0689], ["N", 0.3333, 0.6667, 0.0689], ["N", 0.3333, 0.1667, 0.0689], ["N", 0.5, 0.5, 0.0689], ["N", 0.6667, 0.8333, 0.0689], ["N", 0.5, 0.0, 0.0689], ["N", 0.6667, 0.3333, 0.0689], ["N", 0.8333, 0.6667, 0.0689], ["N", 0.8333, 0.1667, 0.0689], ["Ga", 0.0, 0.5, 0.1106], ["Ga", 0.1667, 0.8333, 0.1106], ["Ga", 0.0, 0.0, 0.1106], ["Ga", 0.1667, 0.3333, 0.1106], ["Ga", 0.3333, 0.6667, 0.1106], ["Ga", 0.3333, 0.1667, 0.1106], ["Ga", 0.5, 0.5, 0.1106], ["Ga", 0.6667, 0.8333, 0.1106], ["Ga", 0.5, 0.0, 0.1106], ["Ga", 0.6667, 0.3333, 0.1106], ["Ga", 0.8333, 0.6667, 0.1106], ["Ga", 0.8333, 0.1667, 0.1106], ["N", 0.1667, 0.6667, 0.1242], ["N", 0.3333, 1.0, 0.1242], ["N", 0.1667, 0.1667, 0.1242], ["N", 0.3333, 0.5, 0.1242], ["N", 0.5, 0.8333, 0.1242], ["N", 0.5, 0.3333, 0.1242], ["N", 0.6667, 0.6667, 0.1242], ["N", 0.8333, 1.0, 0.1242], ["N", 0.6667, 0.1667, 0.1242], ["N", 0.8333, 0.5, 0.1242], ["N", 0.0, 0.8333, 0.1242], ["N", 1.0, 0.3333, 0.1242], ["Ga", 0.1667, 0.6667, 0.1658], ["Ga", 0.3333, 1.0, 0.1658], ["Ga", 0.1667, 0.1667, 0.1658], ["Ga", 0.3333, 0.5, 0.1658], ["Ga", 0.5, 0.8333, 0.1658], ["Ga", 0.5, 0.3333, 0.1658], ["Ga", 0.6667, 0.6667, 0.1658], ["Ga", 0.8333, 1.0, 0.1658], ["Ga", 0.6667, 0.1667, 0.1658], ["Ga", 0.8333, 0.5, 0.1658], ["Ga", 0.0, 0.8333, 0.1658], ["Ga", 1.0, 0.3333, 0.1658], ["N", 0.0, 0.5, 0.1794], ["N", 0.1667, 0.8333, 0.1794], ["N", 0.0, 0.0, 0.1794], ["N", 0.1667, 0.3333, 0.1794], ["N", 0.3333, 0.6667, 0.1794], ["N", 0.3333, 0.1667, 0.1794], ["N", 0.5, 0.5, 0.1794], ["N", 0.6667, 0.8333, 0.1794], ["N", 0.5, 0.0, 0.1794], ["N", 0.6667, 0.3333, 0.1794], ["N", 0.8333, 0.6667, 0.1794], ["N", 0.8333, 0.1667, 0.1794], ["Ga", 0.0, 0.5, 0.2211], ["Ga", 0.1667, 0.8333, 0.2211], ["Ga", 0.0, 0.0, 0.2211], ["Ga", 0.1667, 0.3333, 0.2211], ["Ga", 0.3333, 0.6667, 0.2211], ["Ga", 0.3333, 0.1667, 0.2211], ["Ga", 0.5, 0.5, 0.2211], ["Ga", 0.6667, 0.8333, 0.2211], ["Ga", 0.5, 0.0, 0.2211], ["Ga", 0.6667, 0.3333, 0.2211], ["Ga", 0.8333, 0.6667, 0.2211], ["Ga", 0.8333, 0.1667, 0.2211], ["N", 0.1667, 0.6667, 0.2347], ["N", 0.3333, 1.0, 0.2347], ["N", 0.1667, 0.1667, 0.2347], ["N", 0.3333, 0.5, 0.2347], ["N", 0.5, 0.8333, 0.2347], ["N", 0.5, 0.3333, 0.2347], ["N", 0.6667, 0.6667, 0.2347], ["N", 0.8333, 1.0, 0.2347], ["N", 0.6667, 0.1667, 0.2347], ["N", 0.8333, 0.5, 0.2347], ["N", 0.0, 0.8333, 0.2347], ["N", 1.0, 0.3333, 0.2347], ["H", 0.3333, 1.0, 0.2564], ["H", 0.1667, 0.1667, 0.2564], ["H", 0.3333, 0.5, 0.2564], ["H", 0.5, 0.8333, 0.2564], ["H", 0.6667, 0.6667, 0.2564], ["H", 0.6667, 0.1667, 0.2564], ["H", 0.8333, 0.5, 0.2564], ["H", 0.0, 0.8333, 0.2564], ["H", 1.0, 0.3333, 0.2564], ["O", 0.828, 0.3868, 0.6867], ["O", 0.4249, 0.6098, 0.7966], ["La", 0.4988, 0.8693, 0.8057], ["O", 0.8636, 0.2252, 0.9614], ["O", 0.8255, 0.9072, 0.7379], ["La", 0.4229, 0.8981, 0.7313], ["O", 0.5116, 0.493, 0.9632], ["La", 0.0177, 0.1195, 0.7571], ["O", 0.3743, 0.1813, 0.7855], ["O", 0.755, 0.337, 0.8021], ["O", 0.7898, 0.3869, 0.7456], ["O", 0.1248, 0.0021, 0.7258], ["O", 0.4175, 0.4166, 0.8377], ["O", 0.8219, 0.1975, 0.637], ["La", 0.4793, 0.4177, 0.6635], ["O", 0.2265, 0.044, 0.9092], ["O", 0.5008, 0.9718, 0.6374], ["O", 0.6657, 0.3632, 0.6364], ["O", 0.6597, 0.8159, 0.636], ["O", 0.8372, 0.6537, 0.7453], ["La", 0.25, 0.3882, 0.8027], ["O", 0.6831, 0.8264, 0.8008], ["Sc", 0.3594, 0.4924, 0.9361], ["O", 0.4164, 0.8989, 0.9018], ["O", 0.5327, 0.6363, 0.9169], ["Sc", 0.8438, 0.5217, 0.6547], ["La", 0.0113, 0.3728, 0.9201], ["O", 0.4886, 0.622, 0.6796], ["La", 0.869, 0.9911, 0.8271], ["La", 0.0358, 0.8152, 0.9274], ["O", 0.326, 0.1535, 0.9647], ["Sc", 0.7233, 0.3434, 0.8899], ["O", 0.6619, 0.3812, 0.9262], ["O", 0.4975, 0.7164, 0.8553], ["O", 0.003, 0.5078, 0.6357], ["La", 0.1274, 0.1171, 0.6689], ["O", 0.2824, 0.816, 0.7766], ["Sc", 0.936, 0.8268, 0.7192], ["O", 0.231, 0.4979, 0.9023], ["O", 0.9454, 0.4676, 0.8816], ["O", 0.6553, 0.5358, 0.7984], ["La", 0.3811, 0.2478, 0.7357], ["Sc", 0.6082, 0.0278, 0.8775], ["O", 0.553, 0.4801, 0.7331], ["O", 0.0109, 0.9992, 0.959], ["Sc", 0.6715, 0.5663, 0.9348], ["Sc", 0.4991, 0.7989, 0.6627], ["O", 0.9784, 0.2051, 0.6895], ["La", 0.4639, 0.1432, 0.9307], ["La", 0.3042, 0.5266, 0.7147], ["O", 0.3004, 0.3183, 0.694], ["O", 0.1805, 0.3408, 0.9603], ["La", 0.6228, 0.1658, 0.6653], ["Sc", 0.8089, 0.0289, 0.7055], ["La", 0.2158, 0.966, 0.8023], ["Sc", 0.1862, 0.1731, 0.9396], ["O", 0.3507, 0.6588, 0.9591], ["Sc", 0.8112, 0.5246, 0.7801], ["Sc", 0.6503, 0.7389, 0.8844], ["Sc", 0.1379, 0.6203, 0.785], ["La", 0.914, 0.3241, 0.8358], ["La", 0.2655, 0.6624, 0.8669], ["O", 0.9863, 0.648, 0.8027], ["Sc", 0.186, 0.6745, 0.6593], ["O", 0.9073, 0.1894, 0.7934], ["O", 0.1432, 0.3107, 0.6372], ["Sc", 0.2993, 0.973, 0.8742], ["O", 0.3308, 0.6682, 0.6357], ["O", 0.8996, 0.9256, 0.6867], ["O", 0.3386, 0.1993, 0.6384], ["O", 0.4588, 0.7301, 0.7412], ["O", 0.3537, 0.8882, 0.8405], ["O", 0.121, 0.7816, 0.879], ["La", 0.2394, 0.257, 0.874], ["O", 0.0326, 0.0016, 0.796], ["O", 0.27, 0.0932, 0.8459], ["O", 0.1622, 0.7989, 0.9609], ["O", 0.8526, 0.1818, 0.7359], ["O", 0.8008, 0.6451, 0.6307], ["O", 0.5482, 0.2934, 0.6963], ["O", 0.1385, 0.8023, 0.6391], ["O", 0.0472, 0.1818, 0.9107], ["O", 0.1068, 0.4967, 0.6879], ["O", 0.8378, 0.6591, 0.9605], ["O", 0.8047, 0.6976, 0.9028], ["Sc", 0.7578, 0.2088, 0.7706], ["O", 0.6175, 0.972, 0.6927], ["La", 0.9033, 0.6534, 0.8545], ["Sc", 0.5724, 0.6276, 0.8248], ["O", 0.0932, 0.5026, 0.7505], ["O", 0.5129, 0.9929, 0.9594], ["O", 0.7656, 0.755, 0.8484], ["O", 0.6662, 0.9088, 0.9013], ["O", 0.9753, 0.9654, 0.6337], ["Sc", 0.0, 0.3359, 0.6577], ["La", 0.8321, 0.0346, 0.9348], ["La", 0.5316, 0.2902, 0.825], ["O", 0.2381, 0.3297, 0.7539], ["O", 0.5744, 0.0389, 0.769], ["O", 0.5261, 0.1644, 0.8782], ["O", 0.3315, 0.77, 0.6895], ["O", 0.0649, 0.2402, 0.8437], ["O", 0.8213, 0.6416, 0.6864], ["La", 0.6355, 0.6921, 0.7584], ["O", 0.1473, 0.5237, 0.8216], ["Sc", 0.95, 0.3821, 0.7198], ["O", 0.3518, 0.3231, 0.9176], ["Sc", 0.4912, 0.8229, 0.9358], ["Sc", 0.817, 0.8022, 0.6535], ["Sc", 0.7216, 0.4766, 0.7163], ["O", 0.6608, 0.8459, 0.9605], ["O", 0.7116, 0.4387, 0.8555], ["O", 0.7721, 0.1909, 0.8989], ["O", 0.698, 0.0603, 0.8395]]}, "definitions": "The barrier for holes is the channel's valence edge less the insulator's, and that for electrons is the insulator's conduction edge less the channel's. By our own rule, the glass's valence edge passes over one filled level for every 20 anions, which in oxides usually puts it 0.2 to 0.7 eV under the highest, and with nitrogen can put it further. Its conduction edge passes over up to as many empty levels that are spread over fewer than ten atoms.", "run_times": ["r²SCAN and HSE06 on the channel's crystal (4 atoms): 11 s on 16 vCPUs (Intel Xeon).", "melt, quench and vibrations of the glass with PET-MAD, 6 runs (100 atoms): 2,043 to 2,118 s each on 4 vCPUs (AMD EPYC).", "r²SCAN relaxation of the glass in the DFT code, 6 runs (100 atoms): 109 to 695 s each on 16 vCPUs (AMD EPYC, Intel Xeon).", "levels of the glass in the DFT code, once with HSE06 and twice with dielectric-dependent PBE0, 6 runs (100 atoms): 292 to 590 s each on 16 vCPUs (AMD EPYC, Intel Xeon).", "melt and quench of the insulator on the channel with PET-MAD, 10 runs (282 atoms): 1,268 to 2,805 s each on 16 vCPUs (AMD EPYC).", "r²SCAN relaxation of the stack in the DFT code, 10 runs (372 atoms): 498 to 1,665 s each on 16 vCPUs (Intel Xeon)."]}